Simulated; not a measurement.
{"reaction": "[Ga(NO₃)(H₂O)₅]²⁺ + NO₃⁻ ⇌ [Ga(NO₃)₂(H₂O)₄]⁺ + H₂O", "what": "Binding of NO₃⁻, to give Ga(III) with 2 × nitrate, at a net charge of +1", "ligand": {"name": "nitrate", "as_a_neutral_molecule": "HNO₃", "SMILES_without_its_movable_protons,_and_with_its_donors_numbered": "[O-:1][N+]([O-:2])=[O:3]"}, "about": "An equilibrium in water at 25 °C and infinite dilution, of the sort that decides what wet etches, cleans and polishes dissolve and keep in solution. A complex here has one central atom, and is given in its lowest form found, with whatever number of bound waters that has. Ions and ligands are crossed to fill series, so many of these species would really precipitate, polymerise or react further, or form too slowly to be seen, and none of that is considered.", "series": ["Binding of NO₃⁻, to give M(III) with 2 × nitrate, at a net charge of +1", "Binding of L, with a charge of −1, to give Ga(III) with 2 × L, at a net charge of +1", "Binding of NO₃⁻, to give Ga(III) with n × nitrate, at a net charge of +3 − n"], "method": {"solvent": "There are two models of the water, both inside a continuum. The fuller one gives each solute 12 explicit outer waters, beyond any that are bound to its centre. The other has no outer waters. The continuum has no hydrogen bonds, and hydrates small or highly charged ions too weakly, so without outer waters a reaction that neutralises charge is often too favourable by many powers of ten.", "structures": "The learned potential OrbMol-v2, with a cheap continuum and corrections from DFT, searched the number of bound waters, the donors, the protons' places, the shape and the conformation. The lowest forms were then relaxed in B3LYP-D4 by PySCF, in C-PCM water with SMD's radii, with def2-SVP on H to F, def2-TZVP on heavier atoms (less the main groups' f functions), and diffuse functions on N, chalcogens and halogens. They were ranked by their free energy in ωB97M-V, the main method, less 8 kJ/mol for each bound water, which is our estimate of its gain from outer waters. The lowest was given outer waters, as were any close second and any likely form with one or two more bound waters, which may last only among outer ones. The lowest of those was then taken, by that method and the potential's vibrations, or by DFT's own where those were in doubt. It's used in every method. The model with no outer waters uses the form from which that cluster was begun, which needn't be its own lowest. Except under its clusters, a species is described below as it is with no outer waters.", "outer_waters": "The learned potential searched about 250 arrangements of the outer waters on that form, and B3LYP-D4 relaxed the whole of the likeliest cluster in which the solute keeps its protons and ligands. Its vibrations are from one-sided differences of DFT's forces, less the potential's estimate of their anharmonic error. A solute X has the chemical potential of X(H₂O)₁₂, less that of (H₂O)₁₂ at a twelfth of the liquid's concentration. One minimum so stands for the liquid's many arrangements. Bound waters may come off as it relaxes, which leaves more than 12 outer ones, and those further ones are subtracted at water's own chemical potential. The solute's conformation isn't searched again among the waters, so it may keep an inner hydrogen bond that they would really open. A free ligand, or an ion with only water's ligands, usually has the mean of two or three independent searches. Any CCSD(T) value with outer waters is ωB97M-V's, plus what CCSD(T) changes in the reaction without them, in which each proton is for this counted as H₃O⁺ less H₂O. There is none if a species has another form among the waters.", "free_energies": "All methods share the terms for nuclear motion: a rigid rotor with B3LYP-D4's unscaled harmonic vibrations, from differences of its forces, with Grimme's free-rotor entropy for modes under about 100 cm⁻¹. Small imaginary wavenumbers, which waters' nearly free turns often give, count as real. The terms include the spin's multiplicity and the symmetry number, which for a complex and its clusters is that of its donors on the nearest ideal polyhedron, halved if it's chiral and its ligand isn't. A linear complex has the whole molecule's, if that is larger. Other forms, conformers and orbital degeneracy aren't counted. Solutes are at 1 mol/L, and water is the pure liquid.", "energies": "Final energies are single points by PySCF, in the def2-TZVPD basis with density fitting, in SMD's continuum of water at 25 °C, with SMD18's radii for Br and I and at least 2 Å for each metal. Elements past Kr have def2's scalar-relativistic core potentials, and there is no other relativity, no spin–orbit coupling and no counterpoise correction. The second continuum is C-PCM, with 1.2 times the van der Waals radii (1.32 Å for H, and at least 2.4 Å for metals) and no surface tensions. The values in a vacuum are on the same structures. There most ions with two or more negative charges don't bind their last electrons, which only the basis holds in. CCSD(T) is a composite estimate of its basis limit in a vacuum, with ωB97M-V's solvation energy added: Hartree–Fock in quadruple zeta, MP2's correlation extrapolated from triple and quadruple zeta (both by PySCF), and Psi4's DLPNO-CCSD(T) less its local MP2 in triple zeta, with its normal cut-offs, but for a tight one on pairs and looser ones on triples. The bases are jun-cc-pV(n+d)Z for H, B to F and Al to Cl, cc-pwCVnZ for the d block, and aug-cc-pwCVnZ less its highest diffuse shell for the heavier p block, with core potentials from Cu on. The d block's outer cores and the heavier p block's d shells are correlated, and other cores are frozen. On 14 small reactions of ours, the local approximation was 0.014 eV (0.6% of their mean size) from canonical CCSD(T) on average, and at most 0.04 eV (3%), and bound every complex a little too weakly.", "water": "With outer waters, a water molecule's chemical potential is the step from (H₂O)₁₂ to (H₂O)₁₃, by the means of about 16 searches of each. Without them, it's that of one molecule in the continuum, at 55.34 mol/L.", "properties": "Charges, spins and Wiberg's bond orders are of ωB97M-V's orbitals in SMD, in intrinsic atomic orbitals that are built on the free atoms' Hartree–Fock orbitals. The frontier levels are that calculation's too, where the lowest empty one is often a diffuse state, and the dipole is about the centre of mass.", "tests": "Of 464 species that were searched again with twice the starts, 13 came out over 14 kJ/mol lower with outer waters, which is 2.5 powers of ten in a constant, and 13 as much higher. The largest fall was 25 kJ/mol. Of 925 searches of outer waters on ions that had several, 1 ended over 25 kJ/mol above their middle one, or the lower of two. Such a stray is left out, but wouldn't be noticed in a complex with a ligand, which nearly always has only one. In 189 reactions with no outer waters, ωB97M-V/def2-QZVPPD was 2.9 kJ/mol from the main method on average (4.2% of their free energies' mean size). In 189 reactions with no outer waters, ωB97M-V by Psi4 was 0.9 kJ/mol from the main method on average (1.3% of their free energies' mean size).", "runs": "The runs below include those on rival forms, whose warnings needn't apply to the forms that are used."}, "results": [{"model": "with 12 outer waters", "equation": "[Ga(NO₃)(H₂O)₅]²⁺ + NO₃⁻ ⇌ [Ga(NO₃)₂(H₂O)₄]⁺ + H₂O", "known_error": "Against 553 binding constants that were measured, or follow from measured constants, ωB97M-V's values with 12 outer waters were 2.5 powers of ten off on average (50% of their mean size), with a mean error of +1.8. The other methods' average misses were: PBE0-D3(BJ) 3.3, r²SCAN-D4 2.9, CCSD(T) 2.5 (on 131). Between like-charged cases that differ only in the ion or the ligand, the 2741 changes were off by 67% of their measured mean size, and 92% of the 1754 of a power of ten or more had the right sign. Within one oxidation state, the 2708 changes were off by 67% of their measured mean size, and 92% of the 1736 of a power of ten or more had the right sign. The check of ωB97M-V, whose marks were 2 powers of ten, 50% and 85%, was missed. For the 270 with a ligand that we class, like this one, as binding by one donor, the mean error was +0.3, with a standard deviation of 1.9. For the 137 with this case's charges, the mean error was +1.3, with a standard deviation of 2.0. For the 7 with this ion, the mean error was +3.3, with a standard deviation of 3.2. For the 27 with this ligand, the mean error was +0.6, with a standard deviation of 1.5.", "scatter": "Independent searches of one solute's outer waters scatter by about 6 kJ/mol, which here is a standard deviation of about 1.5 in the value.", "log₁₀ K of binding": {"ωB97M-V": 0.4, "PBE0-D3(BJ)": 0.6, "r²SCAN-D4": 0.9, "CCSD(T)": 1.4}, "agreement": "The 4 methods agree in sign, and span 1.0. They share the structures and the model of the water, whose errors aren't in that spread."}, {"model": "with no outer waters", "equation": "[Ga(NO₃)(H₂O)₅]²⁺ + NO₃⁻ ⇌ [Ga(NO₃)₂(H₂O)₄]⁺ + H₂O", "known_error": "Against 553 binding constants that were measured, or follow from measured constants, ωB97M-V's values with no outer waters were 9.3 powers of ten off on average (185% of their mean size), with a mean error of +9.3. The other methods' average misses were: PBE0-D3(BJ) 10.0, r²SCAN-D4 10.1, LC-ωPBE-D3(BJ) 10.4, CCSD(T) 9.1 (on 188). Between like-charged cases that differ only in the ion or the ligand, the 2741 changes were off by 121% of their measured mean size, and 93% of the 1754 of a power of ten or more had the right sign. Within one oxidation state, the 2708 changes were off by 120% of their measured mean size, and 93% of the 1736 of a power of ten or more had the right sign. The check of ωB97M-V, whose marks were 2 powers of ten, 50% and 85%, was missed. For the 270 with a ligand that we class, like this one, as binding by one donor, the mean error was +6.9, with a standard deviation of 5.1. For the 137 with this case's charges, the mean error was +7.7, with a standard deviation of 4.2. For the 7 with this ion, the mean error was +16.2, with a standard deviation of 8.6. For the 27 with this ligand, the mean error was +2.0, with a standard deviation of 1.7.", "log₁₀ K of binding": {"ωB97M-V": 1.7, "PBE0-D3(BJ)": 1.8, "r²SCAN-D4": 2.5, "LC-ωPBE-D3(BJ)": 1.2, "CCSD(T)": 2.6}, "agreement": "The 5 methods agree in sign, and span 1.4, or 82% of ωB97M-V's value. They share the structures and the model of the water, whose errors aren't in that spread.", "in_another_continuum": {"ωB97M-V in C-PCM": 6.3}}], "free_energy's_parts_kJ_per_mol": {"ωB97M-V energy in a vacuum": -930.0, "ωB97M-V SMD solvation": 902.8, "B3LYP-D4 nuclear motion, with spin and symmetry": 17.8, "total with no outer waters": -9.5, "ωB97M-V change to the model with outer waters": 7.2, "total with 12 outer waters": -2.3}, "species": [{"species": "[Ga(NO₃)(H₂O)₅]²⁺", "spin": "singlet", "coordination_number": 6, "shape": "octahedral", "opposite_each_other": ["H₂O and H₂O", "H₂O and H₂O", "H₂O and O of NO₃"], "bonds_to_the_centre": [{"donor": "O of NO₃", "B3LYP-D4_lengths_Å": [1.992], "ωB97M-V_bond_orders": [0.44]}, {"donor": "H₂O", "B3LYP-D4_lengths_Å": [1.983, 1.997, 1.998, 2.007, 2.008], "ωB97M-V_bond_orders": [0.42, 0.4, 0.4, 0.39, 0.4]}], "ωB97M-V_charges_e": {"Ga": 1.41, "NO₃": -0.63, "H₂O, on average": 0.25}, "most_positive_proton": {"on": "O", "ωB97M-V_charge_e": 0.459, "B3LYP-D4_bond_length_Å": 0.974}, "ωB97M-V_levels_eV": {"highest filled": -11.174, "lowest empty": 0.154}, "ωB97M-V_dipole_D": 22.65, "ωB97M-V_SMD_solvation_energy_kJ_per_mol": -1085.5, "CCSD_T1_diagnostic": 0.0139, "B3LYP-D4_zero_point_energy_kJ_per_mol": 376.4, "symmetry_number": 4, "searched": {"relaxations by the learned potential": 528, "constitutions ranked by DFT": 18, "forms that DFT began to relax": 8}, "its_clusters_with_outer_waters": [{"hydrogen_bonds_given_to_the_outer_waters": 9, "hydrogen_bonds_taken_from_them": 1, "ωB97M-V_charge_on_them_e": 0.84, "B3LYP-D4_bonds_to_the_centre_Å": {"O of NO₃": [2.064], "H₂O": [1.969, 1.973, 1.993, 1.997, 2.012]}, "ωB97M-V_chemical_potential_less_that_with_no_outer_waters_kJ_per_mol": -76.7}]}, {"species": "NO₃⁻", "spin": "singlet", "ωB97M-V_most_negative_donor's_charge_e": -0.6, "ωB97M-V_levels_eV": {"highest filled": -9.76, "lowest empty": 1.329}, "ωB97M-V_dipole_D": 0.0, "ωB97M-V_SMD_solvation_energy_kJ_per_mol": -255.6, "CCSD_T1_diagnostic": 0.0188, "B3LYP-D4_zero_point_energy_kJ_per_mol": 36.6, "symmetry_number": 6, "searched": {"relaxations by the learned potential": 132, "constitutions ranked by DFT": 1, "forms that DFT began to relax": 1}, "its_clusters_with_outer_waters": [{"hydrogen_bonds_given_to_the_outer_waters": 0, "hydrogen_bonds_taken_from_them": 5, "ωB97M-V_charge_on_them_e": -0.22, "ωB97M-V_chemical_potential_less_that_with_no_outer_waters_kJ_per_mol": 8.0}, {"hydrogen_bonds_given_to_the_outer_waters": 0, "hydrogen_bonds_taken_from_them": 5, "ωB97M-V_charge_on_them_e": -0.22, "ωB97M-V_chemical_potential_less_that_with_no_outer_waters_kJ_per_mol": 6.3}, {"hydrogen_bonds_given_to_the_outer_waters": 0, "hydrogen_bonds_taken_from_them": 6, "ωB97M-V_charge_on_them_e": -0.24, "ωB97M-V_chemical_potential_less_that_with_no_outer_waters_kJ_per_mol": 8.5}]}, {"species": "[Ga(NO₃)₂(H₂O)₄]⁺", "spin": "singlet", "coordination_number": 6, "shape": "octahedral", "opposite_each_other": ["H₂O and H₂O", "H₂O and H₂O", "O of NO₃ and O of NO₃"], "bonds_to_the_centre": [{"donor": "O of NO₃", "B3LYP-D4_lengths_Å": [2.0, 2.005], "ωB97M-V_bond_orders": [0.43, 0.43]}, {"donor": "H₂O", "B3LYP-D4_lengths_Å": [1.984, 1.99, 2.011, 2.014], "ωB97M-V_bond_orders": [0.41, 0.41, 0.39, 0.39]}], "ωB97M-V_charges_e": {"Ga": 1.36, "NO₃, on average": -0.64, "H₂O, on average": 0.23}, "most_positive_proton": {"on": "O", "ωB97M-V_charge_e": 0.456, "B3LYP-D4_bond_length_Å": 0.974}, "ωB97M-V_levels_eV": {"highest filled": -11.121, "lowest empty": 0.336}, "ωB97M-V_dipole_D": 2.72, "ωB97M-V_SMD_solvation_energy_kJ_per_mol": -407.5, "CCSD_T1_diagnostic": 0.0156, "B3LYP-D4_zero_point_energy_kJ_per_mol": 354.1, "symmetry_number": 8, "searched": {"relaxations by the learned potential": 792, "constitutions ranked by DFT": 34, "forms that DFT began to relax": 17}, "B3LYP-D4_harmonic_wavenumbers_cm⁻¹": "29 38 51 60 85 104 125 134 149 161 170 194 196 202 224 234 250 255 313 337 351 388 414 424 459 503 526 686 696 728 732 760 767 775 777 815 818 881 893 1076 1078 1320 1322 1511 1520 1585 1596 1598 1600 3388 3425 3710 3714 3749 3750 3780 3785", "B3LYP-D4_atoms_Å": "Ga 0.000 0.000 0.000; O -2.730 -2.625 1.492; N -1.923 -1.710 1.525; O -1.545 -1.209 0.389; O -1.471 -1.248 2.581; O 1.434 1.343 -0.395; N 2.377 1.309 -1.286; O 2.376 0.423 -2.151; O 3.234 2.176 -1.226; O 0.118 -0.910 -1.759; O -0.050 0.859 1.794; O 1.368 -1.333 0.641; O -1.352 1.301 -0.724; H -0.632 -0.754 -2.361; H 0.934 -0.566 -2.203; H 0.812 1.087 2.187; H -0.503 0.225 2.404; H 1.246 -2.249 0.332; H 1.500 -1.379 1.604; H -1.024 2.204 -0.882; H -2.173 1.389 -0.205", "its_clusters_with_outer_waters": [{"hydrogen_bonds_given_to_the_outer_waters": 6, "hydrogen_bonds_taken_from_them": 4, "ωB97M-V_charge_on_them_e": 0.53, "B3LYP-D4_bonds_to_the_centre_Å": {"O of NO₃": [2.027, 2.04], "H₂O": [1.964, 1.974, 1.985, 1.995]}, "ωB97M-V_chemical_potential_less_that_with_no_outer_waters_kJ_per_mol": -70.9}], "the_first_cluster's_B3LYP-D4_atoms_Å": "Ga 0.000 0.000 0.000; O -3.218 -2.513 0.449; N -2.064 -2.195 0.160; O -1.666 -1.029 0.525; O -1.298 -2.952 -0.445; O 1.681 1.102 -0.350; N 1.872 1.987 -1.259; O 1.182 1.978 -2.290; O 2.763 2.813 -1.080; O -0.454 -0.194 -1.933; O 0.374 0.112 1.935; O 1.107 -1.644 -0.103; O -1.016 1.680 0.067; H -1.452 -0.185 -2.130; H -0.051 0.568 -2.397; H 1.030 0.802 2.262; H 0.587 -0.772 2.382; H 1.901 -1.615 -0.730; H 0.524 -2.385 -0.367; H -0.765 2.338 0.788; H -2.015 1.623 0.002; O 4.203 2.067 1.331; H 3.815 2.443 0.518; H 4.394 1.128 1.084; O -3.631 1.418 -0.211; H -4.185 2.210 -0.285; H -3.992 0.886 0.553; O 4.654 -0.552 0.617; H 4.192 -0.834 -0.204; H 5.591 -0.742 0.456; O -1.892 -2.307 3.850; H -2.054 -1.337 3.782; H -2.095 -2.537 4.769; O -4.357 -0.154 1.842; H -3.595 0.066 2.425; H -4.104 -1.007 1.441; O 3.226 -1.485 -1.598; H 3.055 -0.964 -2.429; H 3.565 -2.345 -1.891; O 1.963 2.010 2.785; H 2.835 2.039 2.294; H 2.177 2.006 3.730; O -3.018 -0.228 -2.301; H -3.323 0.124 -3.151; H -3.355 0.398 -1.614; O 0.717 -2.193 3.103; H 1.301 -2.175 3.876; H -0.198 -2.324 3.463; O -0.225 3.419 1.862; H -0.843 3.521 2.601; H 0.584 3.013 2.254; O -2.080 0.412 3.340; H -1.237 0.467 2.839; H -2.011 1.061 4.055; O 2.650 -0.096 -3.848; H 3.423 0.301 -4.280; H 2.094 0.660 -3.589"}], "run_times": ["a search by a learned potential (OrbMol-v2, with a cheap continuum), with single points by B3LYP-D4 in C-PCM water in PySCF, 3 runs (3 to 23 atoms): 18 to 282 s each on 8 vCPUs (AMD EPYC).", "relaxation of the likeliest forms by B3LYP-D4 in C-PCM water, in PySCF, 4 runs (20 to 21 atoms): 467 to 1,718 s each on 8 vCPUs (AMD EPYC, Intel Xeon).", "a search by a learned potential (OrbMol-v2, with a cheap continuum), with single points and forces by B3LYP-D4 in C-PCM water in PySCF, 2 runs (20 atoms): 356 to 423 s each on 8 vCPUs (AMD EPYC, Intel Xeon).", "relaxation of the likeliest forms by B3LYP-D4 in C-PCM water, in PySCF, 2 runs (3 to 4 atoms): 17 to 21 s each on 4 vCPUs (AMD EPYC).", "vibrations by B3LYP-D4 in C-PCM water, in PySCF, 2 runs (3 to 4 atoms): 5 to 14 s each on 4 vCPUs (AMD EPYC, Intel Xeon).", "def2-TZVPD single points in PySCF, in four functionals in SMD water, and in ωB97M-V also in C-PCM and a vacuum, 8 runs (3 to 21 atoms): 11 to 1,429 s each on 4 vCPUs (AMD EPYC, Intel Xeon).", "vibrations by B3LYP-D4 in C-PCM water, in PySCF, 2 runs (20 to 21 atoms): 421 to 683 s each on 16 vCPUs (AMD EPYC, Intel Xeon).", "a search of outer waters by a learned potential (OrbMol-v2, with a cheap continuum), 5 runs (40 to 57 atoms): 620 to 1,268 s each on 32 vCPUs (AMD EPYC, Intel Xeon).", "relaxation with outer waters by B3LYP-D4 in C-PCM water, in PySCF, 5 runs (40 to 57 atoms): 320 to 1,541 s each on 16 vCPUs (AMD EPYC, Intel Xeon).", "vibrations with outer waters by B3LYP-D4 in C-PCM water, in PySCF, 9 runs (40 to 57 atoms): 1,091 to 3,418 s each on 32 vCPUs (AMD EPYC, Intel Xeon).", "def2-TZVPD single points in PySCF, in three functionals in SMD water, 2 runs (56 to 57 atoms): 696 to 1,095 s each on 32 vCPUs (AMD EPYC).", "def2-TZVPD single points in PySCF, in three functionals in SMD water, 3 runs (40 atoms): 1,095 to 1,129 s each on 8 vCPUs (Intel Xeon).", "a search by a learned potential (OrbMol-v2, with a cheap continuum), with single points by B3LYP-D4 in C-PCM water in PySCF (21 atoms): 334 s on 16 vCPUs (AMD EPYC).", "a search by a learned potential (OrbMol-v2, with a cheap continuum), with single points and forces by B3LYP-D4 in C-PCM water in PySCF, 2 runs (21 atoms): 282 to 487 s each on 16 vCPUs (AMD EPYC, Intel Xeon)."]}